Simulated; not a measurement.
{"formula": "Ca", "space_group": "Fm-3m", "property": "a first look at the mean thermal expansion and, from orthorhombic up, each axis's", "method": {"name": "quasi-harmonic phonons in a learned potential, starting from the crystal as relaxed in r²SCAN", "program": "the learned potential PET-OMat", "settings": {"potential": "PET-OMat"}, "run_in": "PET-OMat", "by_quantity": ["bulk modulus: PET-OMat, Reuss's bound at 300 K, on a structure that the potential relaxed and DFT didn't", "Grüneisen parameter, linear thermal expansion: PET-OMat, quasi-harmonic to first order, on a structure that the potential relaxed and DFT didn't, at 300 K", "heat capacity: PET-OMat, quasi-harmonic to first order, at constant pressure, on a structure that the potential relaxed and DFT didn't, at 300 K"], "in_general": "The potential, not DFT, relaxes the crystal, whose phonons are calculated with it pulled and pushed. Grüneisen's relation gives the expansion, at the volume of 0 K. A potential's phonons can change erratically with strain. Which axis expands most is often wrong. The potential gives the forces and stresses. Our own scripts relax the crystal and take its compliance and force constants by finite differences, phonopy interpolates those, and the scripts sum over the modes.", "caveats": ["This first-order formula was chosen here over the full quasi-harmonic one because it matched measured expansions better, and this crystal may have been among those compared."]}, "notes": ["Thermal expansion, quasi-harmonic to first order, in the learned potential PET-OMat, which learned PBE. The potential itself relaxed the crystal, to 42.03 Å³ per atom, and every value here is for that structure, which DFT didn't relax. The phonons are on a dense mesh, with the crystal pulled and pushed a little. It leaves out electrons, spins, defects, melting and other changes of phase, and any anharmonicity beyond the modes' shift with strain."], "values": {"mean_linear_thermal_expansion_at_300_K_by_a_learned_potential_in_10⁻⁶/K": 23.2, "mean_linear_thermal_expansion_from_300_to_1000_K_by_a_learned_potential_in_10⁻⁶/K": null, "mean_Grüneisen_parameter_at_300_K_by_a_learned_potential": 1.21, "thermal_pressure_coefficient_at_300_K_by_a_learned_potential_in_MPa/K": 1.16, "Reuss_bulk_modulus_at_300_K_by_a_learned_potential_in_GPa": "15.8 (and 17.0 at 0 K without vibrations)", "heat_capacity_at_constant_pressure_at_300_K_by_a_learned_potential_in_J/(K·mol_of_atoms)": 24.9, "thermal_expansion_along_a_at_300_K_by_a_learned_potential_in_10⁻⁶/K": 23.2, "thermal_expansion_along_b_at_300_K_by_a_learned_potential_in_10⁻⁶/K": 23.2, "thermal_expansion_along_c_at_300_K_by_a_learned_potential_in_10⁻⁶/K": 23.2}, "structure": {"cell": {"a": 5.568}, "sites": [["Ca", "4a", 0, 0, 0]], "relaxed_in": "r²SCAN", "starting_structure": "a measured one from the Crystallography Open Database"}, "notes_on_the_results": {"notes": ["At 300 K the mean linear coefficient is 23.2 × 10⁻⁶/K. The mean coefficient is 18.8 at 100 K, 22.4 at 200 K, 23.5 at 400 K, 23.6 at 500 K and 23.7 at 700 K. By 1000 K its mean length has changed by over 1.7%, beyond which this first-order theory isn't trusted. At face value, and if the crystal stays solid, it gives an average of 23.6 from 300 to 1000 K, which isn't counted as a result. The modes and the stiffness are kept as at 0 K, so a real crystal's coefficient usually rises further when hot.", "At 300 K the coefficient is the mean Grüneisen parameter, 1.21, times the heat capacity, 0.95 J/(K cm³), over three times the bulk modulus, 16.7 GPa by Reuss's bound, all at the volume that zero-point motion gives at 0 K. The first two multiply to the thermal pressure coefficient, by which the pressure rises at fixed volume: 1.16 MPa/K.", "The lowest third of the modes, at 75 cm⁻¹ on average, have a Grüneisen parameter of 0.94, and add 6.0 × 10⁻⁶/K to the mean coefficient. For the middle third (113 cm⁻¹) those are 1.18 and 7.5, and for the highest (145 cm⁻¹) 1.53 and 9.6.", "Zero-point motion changes the static crystal's volume by +0.60%, and warming to 300 K by a further +1.61%. That takes the bulk modulus from the static crystal's 17.0 GPa to 15.8. The heat capacity at 300 K is 24.3 J/(K·mol of atoms) at constant volume, and 24.9 at constant pressure."]}, "run_times": {"this_calculation": ["The learned potential PET-OMat, relaxation (1 atom): 8 s on 4 vCPUs (AMD EPYC).", "The learned potential PET-OMat, relaxation, and quasi-harmonic phonons in supercells (1-atom unit cell): 19 s on 4 vCPUs (AMD EPYC).", "Together these used 1.8 vCPU-minutes."]}}